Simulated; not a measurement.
{"formula": "Cs(C2HO4)(C2H2O4)·2H2O", "space_group": "P-1", "property": "refractive index and optical absorption", "method": {"name": "r²SCAN+rVV10 by independent particles, moved to HSE06's gap, without excitons, local fields, phonons or spin–orbit coupling", "program": "dft", "known_error": "In our tests on 54 crystals with direct gaps over 1.2 eV, it missed the refractive index measured below the gap by 3% on average, while Abbe numbers were about a quarter too high, and absorption near the edge was often only half the measured."}, "notes": ["Local fields, which are strong in a molecule or a molecular ion, would lower the index most along its bonds, and can halve the birefringence, though they hardly changed a carbonate's.", "Coordinates of k are in the reciprocal axes of the conventional cell.", "The remaining notes are on the crystal's structure and ground state.", "The gap in r²SCAN+rVV10 is typically 20 to 30% too narrow, by our tests."], "caution": "The crystal's structure or ground state is in some doubt; see the notes after the results.", "values": {"refractive_index_at_long_wavelengths": 1.57, "electronic_permittivity": 2.48, "refractive_index_at_589_nm": 1.59, "refractive_index_at_589_nm_by_polarisation": {"at 30° from a": 1.5, "at 13° from c": 1.59, "at 36° from b": 1.67}, "birefringence_at_long_wavelengths": 0.158, "birefringence_at_589_nm": 0.167, "abbe_number": 56, "onset_of_direct_absorption_at_1_per_μm_eV": 5.14, "onset_above_band_gap_eV": 0.27, "onset_of_direct_absorption_at_10_per_μm_eV": 6.35, "direct_absorption_at_589_nm_per_μm": 0, "efficiency_of_an_ideal_solar_cell_0.5_μm_thick_by_direct_absorption_percent": 0.0}, "structure": {"cell": {"a": 5.985, "b": 7.366, "c": 10.593, "alpha": 95.98, "beta": 99.09, "gamma": 92.56}, "sites": [["Cs", "2i", 0.1682, 0.1547, 0.2831], ["H", "2i", 0.0787, 0.3109, 0.9206], ["H", "2i", 0.1483, 0.7943, 0.0673], ["H", "2i", 0.159, 0.6533, 0.2477], ["H", "2i", 0.2469, 0.213, 0.616], ["H", "2i", 0.273, 0.0015, 0.5799], ["H", "2i", 0.3291, 0.575, 0.7696], ["H", "2i", 0.3606, 0.0808, 0.765], ["C", "2i", 0.2577, 0.6825, 0.4342], ["C", "2i", 0.2762, 0.5755, 0.5537], ["C", "2i", 0.4102, 0.994, 0.9391], ["C", "2i", 0.4963, 0.4505, 0.0603], ["O", "2i", 0.0658, 0.7404, 0.1281], ["O", "2i", 0.193, 0.5799, 0.3254], ["O", "2i", 0.228, 0.9094, 0.9324], ["O", "2i", 0.2264, 0.0912, 0.6445], ["O", "2i", 0.2577, 0.4057, 0.5352], ["O", "2i", 0.3019, 0.8475, 0.4451], ["O", "2i", 0.3107, 0.6754, 0.66], ["O", "2i", 0.3295, 0.5026, 0.8512], ["O", "2i", 0.3394, 0.3409, 0.0656], ["O", "2i", 0.4795, 0.0811, 0.851]], "relaxed_in": "r²SCAN+rVV10", "starting_structure": "a measured one from the Crystallography Open Database"}, "ground_state": {"method": "r²SCAN+rVV10", "program": "dft", "energy_above_hull_meV_per_atom": 53, "magnetic_order": "none"}, "notes_on_the_results": {"notes": ["Every transition is moved up by 1.33 eV, which makes the least direct gap 4.87 eV, as in HSE06. That is also its band gap.", "The transition across r²SCAN+rVV10's least direct gap, at the zone-boundary point k = (0.5, 0, 0), is forbidden or nearly so: its Kane energy 2|p|²/m is under 0.01 eV. The first transition at that point whose mean Kane energy is 1 eV or more lies 2.06 eV higher.", "Some polarisation reaches 1 per μm at 5.08 eV, and each has done so by 5.85 eV. But they don't all reach it at once until 6.41 eV.", "Up to 12 eV, the mean ε₂, smoothed, has peaks of 2.1 at 7.0 eV, 1.5 at 9.3 eV and 2.3 at 10.2 eV.", "The onsets share the error of HSE06's gap. In our tests on crystals other than halides to which it gave 4 to 6 eV, HSE06 missed 14 measured band gaps by 0.4 eV on average, nearly always too narrow, and 28 edges of absorption by as much, either way.", "The remaining notes are on the crystal's structure and ground state.", "Its volume ends 7% smaller than in the measured structure from which it began."]}, "run_times": {"this_property": ["HSE06 single point with band energies (44 atoms, 12 k-points, bands at 4 k-points): 29 s on 16 vCPUs (AMD EPYC).", "r²SCAN+rVV10 single point with independent-particle optics, 2 runs (44 atoms, 40 k-points): 32 s (1 k-point for the optics, 68 empty bands) and 5.1 min (109 empty bands) on 16 vCPUs (AMD EPYC).", "Together these used 98 vCPU-minutes."]}}